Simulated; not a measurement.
{"formula": "CsK2At3", "space_group": "P-3m1", "property": "electric field gradients and quadrupole couplings", "method": {"name": "r²SCAN+rVV10", "program": "dft", "known_error": "In our tests on 74 crystals, 83 quadrupole couplings of various elements lay typically 10% from the measured ones, and within 25% four times in five, though small ones can be far off."}, "notes": ["The gradients are for atoms at rest. Vzz is the tensor's principal value of largest size. A coupling is the size of eQVzz/h, for the isotope's tabulated quadrupole moment Q (Stone, IAEA, INDC(NDS)-0833, 2021). A site's number counts its element's sites in the structure's order.", "Spin–orbit coupling is left out, which can move the gradients at and beside At. In our tests it moved some heavy elements' by next to nothing, and Bi's in Bi₂Se₃ by over half.", "We haven't compared a gradient at At1 and At2 with measurement, so the known error doesn't cover it.", "The remaining notes are on the crystal's structure and ground state.", "Nearly all the compounds of At from which the hull is built are copies of like elements' compounds, so a missing competing phase is likelier than usual.", "Spin–orbit coupling, left out unless a result names it, is strong in At. In our r²SCAN tests it raised four astatides' formation energies by 0.2 eV per At atom, lowered KAtF₄'s by as much, and narrowed the astatides' gaps by up to 0.9 eV.", "The gap in r²SCAN+rVV10 is typically 20 to 30% too narrow, by our tests.", "With spin–orbit coupling a gap in r²SCAN+rVV10 is usually too narrow, so it needn't be nearer the real one than the gap without."], "structure": {"cell": {"a": 5.202, "c": 12.928}, "sites": [["Cs", "1a", 0, 0, 0], ["K", "2d", "1/3", "2/3", 0.3446], ["At", "1b", 0, 0, 0.5], ["At", "2d", "1/3", "2/3", 0.8102]], "relaxed_in": "r²SCAN+rVV10", "starting_structure": "a guess, made by putting other elements into another crystal's structure, with its cell estimated from like compounds, by learned potentials and a fit to DFT's volumes"}, "values": {"sites": {"Cs": {"Vzz_1e21_V_per_m2": -3.25, "asymmetry": 0.0, "isotope": "133Cs", "quadrupole_coupling_size_MHz": 0.269, "highest_NQR_line_MHz": 0.058}, "K": {"Vzz_1e21_V_per_m2": 0.22, "asymmetry": 0.0, "Vzz_axis": "along c", "isotope": "39K", "quadrupole_coupling_size_MHz": 0.317, "highest_NQR_line_MHz": 0.159}, "At1": {"Vzz_1e21_V_per_m2": -4.52, "asymmetry": 0.0}, "At2": {"Vzz_1e21_V_per_m2": 1.77, "asymmetry": 0.0}}}, "ground_state": {"method": "r²SCAN+rVV10", "program": "dft", "energy_above_hull_meV_per_atom": 19, "magnetic_order": "none"}, "run_times": {"this_property": ["r²SCAN+rVV10 single point with electric field gradients (6 atoms, 144 k-points): 23 s on 4 vCPUs (Intel Xeon)."]}}